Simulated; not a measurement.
{"formula": "Cr2O3", "space_group": "R-3c", "property": "the electronic and static permittivities, Born charges and optical vibrations at Γ", "method": {"name": "a repeat of the dielectric response, starting from the crystal as relaxed in r²SCAN+U (U = 1 eV on Cr)", "program": "VASP 6.6.1", "run_in": "PBEsol+U", "the_first_calculation_was_run_in": "PBEsol+U", "as_run": ["VASP calculated the response to a field by perturbation theory, and the vibrations at Γ from displacements in PBEsol+U, for the crystal as our DFT code relaxed it, in its magnetic order."], "by_quantity": ["birefringence: PBEsol+U, of the electrons alone, at long wavelengths, on the crystal relaxed again in that; in size", "electronic permittivity, static permittivity: PBEsol+U, on the crystal relaxed again in that", "refractive index: PBEsol+U, of the electrons alone, at long wavelengths, on the crystal relaxed again in that"], "the_first_calculation_in_general": "Perturbation theory gives the electronic permittivity and Born charges, without dispersion corrections. Where it can't take the ground state's functional, the crystal is relaxed in another. Harmonic vibrations give the ions' part. Against measurements, r²SCAN's electronic permittivity was typically 5% off (HSE06's 2%), at worst 31% high or 66% low, and the top frequency 3%. Across 120 crystals, r²SCAN's static permittivity was typically 4% off below 20, and 21% above. Our DFT code gives the electrons' response and force constants. A repeat uses VASP. Our own scripts take slopes where VASP gives only forces or Berry phases, impose symmetry and sum rules, find the modes, and apply Gonze and Lee's formulas.", "caveats": ["VASP's response to a field is on a fixed k-mesh, and unlike our DFT code's has no test of its own error."]}, "notes": ["VASP calculated the response to a field by perturbation theory, and the vibrations at Γ from displacements in PBEsol+U, for the crystal as our DFT code relaxed it, in its magnetic order.", "VASP's response to a field is on a fixed k-mesh, and unlike our DFT code's has no test of its own error."], "values": {"electronic_permittivity": 6.44, "static_permittivity": 10.8, "refractive_index": 2.539, "birefringence": 0.056, "lowest_optical_vibration_at_Γ_in_cm⁻¹": 261, "highest_vibration_at_Γ_without_the_longitudinal_shift_in_cm⁻¹": 666, "highest_vibration_at_Γ_with_the_longitudinal_shift_in_cm⁻¹": 713}, "structure": {"cell": {"a": 4.966, "c": 13.635}, "sites": [["Cr", "12c", 0, 0, 0.1525], ["O", "18e", 0.3057, 0, 0.25]], "relaxed_in": "r²SCAN+U (U = 1 eV on Cr)", "starting_structure": "a measured one from the Crystallography Open Database"}, "notes_on_the_results": {"notes": ["Electronic permittivity ε∞, with the ions held: 6.35 in the plane of a and b and 6.63 along c, with a mean of 6.44. Well below the gap and above the vibrations, the mean gives a refractive index of 2.539, and the birefringence is 0.056, with the higher index for a field along c.", "Born charges in e, as means over directions: Cr +3.05, O −2.03 (principal values −2.75, −2.31 and −1.02).", "Static permittivity, with the ions free and the cell held: 10.3 in the plane of a and b and 11.9 along c, with a mean of 10.8. Of the 4.35 that the ions add to the mean, 1.99 comes from the vibration at 537 cm⁻¹ (kinetic energy 80% O and 20% Cr), 1.40 from that at 539 cm⁻¹ (81% O and 19% Cr) and 0.59 from that at 611 cm⁻¹ (90% O). The lowest vibration that adds 0.1 or more is at 401 cm⁻¹ (87% O and 13% Cr), and adds 0.34. The polar vibrations' mean frequency, weighted by what each adds and taken over inverse squares, is 529 cm⁻¹.", "Optical vibrations at Γ, without the longitudinal shift, run from 261 to 666 cm⁻¹, and number 27. The lowest one's kinetic energy is 94% Cr, and the highest one's 100% O. With the field that a long polar wave brings, the highest frequency in any direction is 713 cm⁻¹, and that vibration's kinetic energy is 72% O and 28% Cr."]}, "run_times": {"this_calculation": ["VASP, PBEsol+U DFPT permittivity and Born charges with their ground state (10 atoms, 245 k-points, spin-polarised): 18 min on 16 vCPUs (AMD EPYC).", "VASP, PBEsol+U forces in one displaced cell for Γ phonons, 5 runs (10 atoms, 196 k-points, spin-polarised): 2.0 to 3.6 min each on 16 vCPUs (AMD EPYC), summing to 16 min.", "Together these used 9.2 vCPU-hours."]}}